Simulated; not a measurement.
{"formula": "In7IrVO8", "space_group": "F-43m", "property": "infrared spectrum", "method": {"name": "r²SCAN+U (U = 1 eV on V), from the harmonic vibrations at Γ and the Born charges, with those charges from Berry phases, and with the electronic permittivity in HSE06", "program": "dft", "known_error": "In our tests of r²SCAN on 200 measured infrared and Raman lines of 41 crystals, half of the frequencies were within 1.6% and nine in ten within 7%, soft ones worst, but no intensity was compared with a measurement; none of those tests was on a magnet or was in r²SCAN+U."}, "notes": ["By symmetry, the optical modes are 3A1 + 3E, seen in Raman spectra alone; 9T2, seen in both Raman and infrared spectra; and 4T1, seen in neither.", "Only a few kinds of bond are examined in naming a mode's motion, so it may also stretch others.", "The magnetic order has less symmetry than the atoms, and the modes are averaged over its domains, so any splitting that it causes is left out.", "The lines are at their harmonic, transverse frequencies. Stability away from Γ wasn't calculated. Intensities are areas, averaged over directions and for a mole of the formula as it's written. A relative one has the largest as 100, and is null where symmetry forbids the line. Only the main shares of the kinetic energy are given.", "The values leave out spin–orbit coupling.", "The remaining notes are on the crystal's structure and ground state.", "r²SCAN can choose the wrong magnetic order, or give one to a crystal that really has none."], "caution": "The crystal's structure or ground state is in some doubt; see the notes after the results.", "structure": {"cell": {"a": 10.186}, "sites": [["In", "4a", 0, 0, 0], ["In", "24g", 0.5009, 0.25, 0.25], ["Ir", "4c", 0.25, 0.25, 0.25], ["V", "4b", 0.5, 0.5, 0.5], ["O", "16e", 0.6023, 0.6023, 0.6023], ["O", "16e", 0.8801, 0.8801, 0.8801]], "relaxed_in": "r²SCAN", "starting_structure": "a calculated one from the Open Quantum Materials Database"}, "values": {"infrared_active_lines": 9, "strongest_line_cm-1": 381, "its_intensity_km_per_mol": 6317, "total_intensity_km_per_mol": 14561, "highest_polar_longitudinal_frequency_cm-1": 639, "lines": [{"frequency_cm-1": 64, "symmetry": "T1", "relative_intensity": null, "raman_active": false, "kinetic_energy": "In 97%"}, {"frequency_cm-1": 83, "symmetry": "T2", "relative_intensity": 0, "raman_active": true, "kinetic_energy": "In 87%"}, {"frequency_cm-1": 99, "symmetry": "T1", "relative_intensity": null, "raman_active": false, "kinetic_energy": "In 96%"}, {"frequency_cm-1": 117, "symmetry": "T2", "relative_intensity": 9, "raman_active": true, "kinetic_energy": "In 67%, Ir 27%"}, {"frequency_cm-1": 174, "symmetry": "E", "relative_intensity": null, "raman_active": true, "kinetic_energy": "In 97%"}, {"frequency_cm-1": 188, "symmetry": "T2", "relative_intensity": 33, "raman_active": true, "kinetic_energy": "V 37%, O 32%, In 31%", "motion": "shifts VO₄ groups"}, {"frequency_cm-1": 195, "symmetry": "T2", "relative_intensity": 1, "raman_active": true, "kinetic_energy": "In 72%"}, {"frequency_cm-1": 238, "symmetry": "T2", "relative_intensity": 4, "raman_active": true, "kinetic_energy": "In 59%, Ir 39%"}, {"frequency_cm-1": 238, "symmetry": "T1", "relative_intensity": null, "raman_active": false, "kinetic_energy": "O 96%", "motion": "turns VO₄ groups"}, {"frequency_cm-1": 243, "symmetry": "A1", "relative_intensity": null, "raman_active": true, "kinetic_energy": "In 100%"}, {"frequency_cm-1": 286, "symmetry": "E", "relative_intensity": null, "raman_active": true, "kinetic_energy": "O 100%", "motion": "bends VO₄ groups"}, {"frequency_cm-1": 327, "symmetry": "T2", "relative_intensity": 50, "raman_active": true, "kinetic_energy": "O 88%", "motion": "bends VO₄ groups"}, {"frequency_cm-1": 381, "symmetry": "T2", "relative_intensity": 100, "raman_active": true, "kinetic_energy": "O 92%", "motion": "stretches In–O"}, {"frequency_cm-1": 384, "symmetry": "T1", "relative_intensity": null, "raman_active": false, "kinetic_energy": "O 98%", "motion": "stretches In–O"}, {"frequency_cm-1": 426, "symmetry": "E", "relative_intensity": null, "raman_active": true, "kinetic_energy": "O 97%", "motion": "stretches In–O"}, {"frequency_cm-1": 441, "symmetry": "T2", "relative_intensity": 0, "raman_active": true, "kinetic_energy": "O 89%", "motion": "stretches In–O"}, {"frequency_cm-1": 502, "symmetry": "A1", "relative_intensity": null, "raman_active": true, "kinetic_energy": "O 100%", "motion": "stretches In–O"}, {"frequency_cm-1": 607, "symmetry": "T2", "relative_intensity": 34, "raman_active": true, "kinetic_energy": "O 71%, V 28%", "motion": "stretches V–O antisymmetrically"}, {"frequency_cm-1": 708, "symmetry": "A1", "relative_intensity": null, "raman_active": true, "kinetic_energy": "O 100%", "motion": "stretches V–O symmetrically"}]}, "ground_state": {"method": "r²SCAN", "program": "dft", "energy_above_hull_meV_per_atom": 0, "magnetic_order": "antiferromagnetic", "kind_of_order_is_decided_in_this_method": false}, "notes_on_the_results": {"notes": ["In r²SCAN the gap is under 0.3 eV, so the crystal was relaxed again in r²SCAN+U, with a U of 1 eV on V. These results are for that crystal, and the structure that is given is the one from which it began. The new cell is the same size, and its gap on the k-mesh is 0.68 eV. In our tests HSE06's electronic permittivity was 5% below the measured one in MnO, and 7 to 25% below PBEsol+U's in four oxides.", "The Born charges, as means over directions and each element's atoms, are 3.13 for In, −3.47 for Ir, 3.89 for V and −2.79 for O. A line's dipole needn't follow from the mean Born charges, since their principal values run from −3.45 to −1.98 for O. A flat surface's strongest phonon polariton, at which the permittivity is −1, lies at 471 cm⁻¹.", "The remaining notes are on the crystal's structure and ground state.", "The magnetic order is undecided, since the orders that were compared may have ended in different structures or states.", "A distortion to a lower symmetry shifts atoms by up to 0.04 Å, which is averaged out in the structure that is given.", "The ground state's band edges weren't searched for again with spin–orbit coupling, so its gap with that may be too wide.", "Without a U, the gap in r²SCAN of a compound with moments on an open d shell can be several times too narrow."]}, "run_times": {"this_property": ["r²SCAN+U single point, 3 runs (34 atoms, spin-polarised): from 14 s (32 k-points) to 72 s (128 k-points) on 16 vCPUs, summing to 1.8 min.", "r²SCAN+U search for the lowest filling of the orbitals (34 atoms, 4 k-points, spin-polarised, light settings): 73 s on 4 vCPUs (Intel Xeon).", "r²SCAN+U relaxation, 2 runs (34 atoms, spin-polarised): 45 s (72 k-points, 2 steps) and 49 s (32 k-points, 8 steps) on 16 vCPUs.", "r²SCAN+U single point with band energies, 2 runs (34 atoms, 72 k-points, spin-polarised): 61 s (bands at 12 k-points) and 4.0 min (bands at 67 k-points) on 16 vCPUs (Intel Xeon).", "r²SCAN+U finite-difference Γ-point phonons with their ground state (34 atoms, 72 k-points, spin-polarised): 1.8 h on 16 vCPUs (Intel Xeon).", "r²SCAN+U single point with Berry-phase polarisation, 29 runs (34 atoms, 100 k-points, spin-polarised): 82 s to 4.4 min each on 16 vCPUs, summing to 64 min.", "HSE06 single point (34 atoms, 3×3×3 k-mesh, spin-polarised): 16 min on 16 vCPUs (AMD EPYC).", "HSE06 DFPT permittivity and Born charges with their ground state (34 atoms, 3×3×3 k-mesh, further k-points of its own for the field's response, spin-polarised): 32 min on 32 vCPUs (AMD EPYC).", "Together these used 70 vCPU-hours."]}}